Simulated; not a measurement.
{"formula": "SnGe2Se3", "space_group": "P3m1", "property": "phonon spectrum", "method": {"name": "harmonic phonons by finite displacements in r²SCAN+rVV10", "program": "The DFT code for the forces and phonopy 4.13 for the dynamical matrices, with our own scripts for the force constants, their interpolation and the sums", "known_error": "In our tests of r²SCAN on insulators without moments, the highest optical frequency at Γ, without any longitudinal shift, was typically 1.3% from the measured one (91 crystals) and the entropy at 298 K 1.2% (62), with nine in ten within about 6 and 4%, but one soft polar mode was 30% too low. Those tests had phonopy's usual interpolation, and not this one, which hasn't been tested against measurement. It's least sure for the softest sound waves, which it can make too stiff or too soft, and so for the displacements, above all in layers, chains or molecules."}, "notes": ["The force constants are from frozen waves at 4 distinct wavevectors, on a superlattice that is at least 8 Å across.", "The LO–TO splitting is from Born charges and ε∞ found by perturbation theory with r²SCAN.", "On a superlattice under 10 Å across the displacements may be off by 5% or more, since it has few of the long waves on which they rest.", "The sums over the modes are given whether or not the crystal survives to each temperature, and leave out anharmonicity and thermal expansion.", "An instability between the calculated wavevectors could be missed, as could a weak one to a uniform strain.", "The Debye temperature is that of a Debye spectrum with the same mean frequency, and can lie far from the usual one, which rests on the sound waves.", "The values leave out spin–orbit coupling."], "caution": "The crystal's structure or ground state is in some doubt; see the notes after the results.", "values": {"has_imaginary_modes": false, "highest_frequency_cm-1": 202, "optical_frequencies_at_gamma_cm-1": [52, 52, 61, 61, 84, 87, 87, 95, 140, 140, 143, 150, 150, 194, 202], "frequencies_at_zone_boundary_cm-1": {"A": [32, 32, 34, 34, 47, 52, 67, 67, 107, 113, 113, 123, 123, 152, 152, 185, 196, 200], "L": [55, 57, 67, 71, 79, 79, 94, 100, 103, 113, 114, 123, 132, 144, 154, 159, 161, 188], "M": [57, 59, 64, 74, 77, 88, 90, 90, 102, 107, 107, 133, 134, 138, 150, 155, 176, 187]}, "dispersion_cm-1": {"(ζ, 0, 0)": {"ζ = 0": [0, 0, 0, 52, 54, 61, 61, 84, 87, 95, 139, 140, 143, 150, 150, 170, 194, 202], "ζ = 1/8*": [30, 36, 47, 52, 62, 62, 70, 82, 92, 97, 136, 141, 145, 146, 150, 173, 187, 194], "ζ = 1/4*": [51, 54, 58, 66, 68, 75, 83, 86, 100, 113, 124, 137, 142, 146, 150, 166, 174, 184], "ζ = 3/8*": [56, 56, 64, 71, 75, 80, 89, 99, 99, 109, 128, 129, 136, 141, 147, 153, 173, 185], "ζ = 1/2": [57, 59, 64, 74, 77, 88, 90, 90, 102, 107, 107, 133, 134, 138, 150, 155, 176, 187]}, "(ζ, ζ, 0)": {"ζ = 0": [0, 0, 0, 52, 54, 61, 61, 84, 87, 95, 139, 140, 143, 150, 150, 170, 194, 202], "ζ = 1/6*": [52, 60, 63, 67, 70, 80, 88, 93, 94, 120, 126, 130, 143, 144, 153, 164, 167, 177], "ζ = 1/4*": [56, 65, 70, 78, 83, 89, 94, 97, 107, 119, 126, 135, 137, 142, 147, 152, 153, 168], "ζ = 1/3*": [57, 65, 68, 83, 86, 92, 99, 112, 113, 126, 126, 137, 139, 139, 140, 145, 151, 152], "ζ = 1/2": [57, 59, 64, 74, 77, 88, 90, 90, 102, 107, 107, 133, 134, 138, 150, 155, 176, 187]}, "(0, 0, ζ)": {"ζ = 0": [0, 0, 0, 52, 52, 61, 61, 84, 87, 87, 95, 140, 140, 150, 150, 177, 195, 202], "ζ = 1/8*": [9, 9, 13, 50, 50, 62, 62, 79, 90, 90, 98, 138, 138, 150, 150, 178, 195, 202], "ζ = 1/4*": [17, 17, 25, 46, 46, 65, 65, 71, 98, 98, 103, 134, 134, 151, 151, 181, 196, 201], "ζ = 3/8*": [25, 25, 37, 40, 40, 61, 66, 66, 106, 107, 107, 128, 128, 152, 152, 184, 196, 201], "ζ = 1/2": [32, 32, 34, 34, 47, 52, 67, 67, 107, 113, 113, 123, 123, 152, 152, 185, 196, 200]}}, "density_of_states": {"bin_width_cm-1": 20, "percent_of_modes": [0, 1, 10, 18, 16, 11, 15, 18, 7, 4, 0]}, "mean_frequency_cm-1": 110, "mean_frequency_by_element_cm-1": {"Sn": 92, "Ge": 109, "Se": 118}, "debye_temperature_of_the_mean_frequency_K": 212, "widest_gap_cm-1": 0, "zero_point_energy_meV_per_atom": 20.5, "vibrational_free_energy_meV_per_atom": {"50 K": 20, "100 K": 13, "200 K": -14, "298 K": -53, "600 K": -217, "1000 K": -494}, "vibrational_entropy_J_per_K_mol_atoms": {"50 K": 6.5, "100 K": 17.9, "200 K": 33.2, "298 K": 42.8, "600 K": 60.0, "1000 K": 72.7}, "isochoric_heat_capacity_J_per_K_mol_atoms": {"50 K": 12.1, "100 K": 20.0, "200 K": 23.5, "298 K": 24.3, "600 K": 24.8, "1000 K": 24.9}, "isochoric_specific_heat_at_298_K_J_per_g_K": 0.291, "mean_on_site_force_constant_N_per_m": {"Sn": 70, "Ge": 58, "Se": 71}, "rms_displacement_along_one_axis_at_298_K_Å": {"Sn": 0.109, "Ge": 0.116, "Se": 0.102}, "rms_displacement_along_one_axis_at_0_K_Å": {"Sn": 0.043, "Ge": 0.05, "Se": 0.046}, "rms_displacement_by_axis_at_298_K_Å": {"Sn": {"c": 0.117, "perpendicular to c": 0.106}, "Ge": {"c": 0.109, "perpendicular to c": 0.119}, "Se": {"c": 0.111, "perpendicular to c": 0.097}}}, "structure": {"cell": {"a": 4.005, "c": 10.487}, "sites": [["Sn", "1a", 0, 0, 0], ["Ge", "1b", "1/3", "2/3", 0.3425], ["Ge", "1c", "2/3", "1/3", 0.659], ["Se", "1a", 0, 0, 0.5326], ["Se", "1b", "1/3", "2/3", 0.8497], ["Se", "1c", "2/3", "1/3", 0.2155]], "relaxed_in": "r²SCAN+rVV10", "starting_structure": "a calculated one from the Open Quantum Materials Database"}, "ground_state": {"method": "r²SCAN+rVV10", "program": "dft", "energy_above_hull_meV_per_atom": 63, "magnetic_order": "none"}, "notes_on_the_results": {"notes": ["For the interpolation, each force constant, apart from the dipoles' part, which is summed by Ewald's method, is shared among its pair's periodic images, with weights that fall as the seventh power of their distance, and the shares are then adjusted to meet Born and Huang's conditions of rotational invariance and zero stress. That leaves the modes at the superlattice's own wavevectors as they were calculated.", "The optical frequencies at Γ are without the shift of the longitudinal modes, which takes none above the highest.", "The zone's boundary is listed only where a wave doubles the cell. The softest mode there has 39% of its kinetic energy on Ge, 34% on Se and 27% on Sn, and moves the atoms mostly perpendicular to c. Ge moves furthest.", "The spectrum has no gap wider than 6 cm⁻¹.", "The dispersion's lines are in the reciprocal axes of the conventional cell, and run from Γ up to the wave that doubles the primitive cell. A point with * is interpolated, which is least sure for the lowest branches, and can make a real mode imaginary, or an imaginary one real. At ζ = 0 the longitudinal modes have their shift for that direction. On a superlattice under 10 Å across, a low mode with * can be off by half or more, as one was in our test of HfVGe.", "The remaining notes are on the crystal's structure and ground state.", "In r²SCAN+rVV10, a gap as narrow as this crystal's is often half the real one, or less."]}, "run_times": {"this_property": ["r²SCAN+rVV10 single point (6 atoms, 400 k-points): 20 s on 4 vCPUs (AMD EPYC).", "r²SCAN+rVV10 single point, 42 runs: from 11 s (6 atoms, 400 k-points) to 29 s (12 atoms, 200 k-points) on 16 vCPUs (AMD EPYC), summing to 14 min.", "r²SCAN DFPT permittivity and Born charges with their ground state (6 atoms, 243 k-points, 1,125-point k-mesh for the density and further k-points of its own for the field's response): 2.0 min on 16 vCPUs (AMD EPYC).", "phonopy, phonon spectrum and thermal properties from given force constants (6 atoms): 2 s on 4 vCPUs (AMD EPYC).", "phonopy, phonon spectrum and thermal properties from given force constants (6 atoms): 6 s on 1 vCPU (Intel Xeon).", "phonopy, phonon density of states from given force constants (6 atoms): 3 s on 1 vCPU (Intel Xeon).", "phonopy, phonon dispersion from given force constants (6 atoms): 1 s on 1 vCPU (Intel Xeon).", "Together these used 4.4 vCPU-hours."]}}